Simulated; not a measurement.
{"formula": "C4H18B10N2", "space_group": "C2/c", "property": "spin–orbit splittings at the band edges", "method": {"name": "r²SCAN with spin–orbit coupling", "program": "dft", "known_error": "In our tests on 11 semiconductors with no atom heavier than tellurium, r²SCAN's split-off energies were typically 5% under the measured ones (in Carrier and Wei, arXiv:cond-mat/0403409), while its gaps are usually too narrow, and its spin splittings have had only one test against measurement (Sakano et al., arXiv:1205.3005)."}, "notes": ["The bands, and so the gap, were made self-consistent with spin–orbit coupling, with no atom moved.", "The crystal has an inversion, which with time reversal keeps every level twofold, so no band's spins are split.", "Coordinates of k are in the reciprocal axes of the conventional cell.", "The remaining notes are on the crystal's structure and ground state.", "In a crystal of molecules, the gap in r²SCAN+rVV10 was typically 35 to 45% narrower than by G₀W₀ in our tests."], "structure": {"cell": {"a": 15.005, "b": 10.859, "c": 7.677, "beta": 112.27}, "sites": [["C", "8f", 0.2041, 0.097, 0.3178], ["C", "8f", 0.2271, 0.4194, 0.4943], ["H", "8f", 0.0511, 0.0385, 0.8922], ["H", "8f", 0.0595, 0.2192, 0.4282], ["H", "8f", 0.0785, 0.4409, 0.6775], ["H", "8f", 0.0819, 0.1285, 0.6761], ["H", "8f", 0.1171, 0.3464, 0.073], ["H", "8f", 0.1606, 0.3705, 0.4781], ["H", "8f", 0.2068, 0.219, 0.8308], ["H", "8f", 0.2102, 0.4828, 0.9676], ["H", "8f", 0.2435, 0.1161, 0.6061], ["B", "8f", 0.0336, 0.2155, 0.5572], ["B", "8f", 0.0485, 0.3447, 0.7067], ["B", "8f", 0.0674, 0.2929, 0.9346], ["B", "8f", 0.0799, 0.1344, 0.9698], ["B", "8f", 0.123, 0.215, 0.8024], ["N", "8f", 0.1499, 0.1116, 0.1665]], "relaxed_in": "r²SCAN+rVV10", "starting_structure": "a measured one from the Crystallography Open Database"}, "values": {"r²SCAN_gap_without_the_coupling_eV": 3.21, "r²SCAN_gap_with_the_coupling_eV": 3.22, "valence_top_at": "near k = (0.25, 0, −0.25)", "conduction_bottom_at": "near k = (0.83, 0, 0)", "valence_spin_splitting_meV": 0, "valence_spin_splitting_coefficient_α_eV_Å": 0, "conduction_spin_splitting_meV": 0, "conduction_spin_splitting_coefficient_α_eV_Å": 0}, "ground_state": {"method": "r²SCAN+rVV10", "program": "dft", "energy_above_hull_meV_per_atom": 253, "magnetic_order": "none"}, "notes_on_the_results": {"notes": ["Without the coupling, neither edge is a threefold level that lies clear of the other bands, so no split-off energy is given."]}, "run_times": {"this_property": ["r²SCAN single point, 2 runs (68 atoms): 9 s (24 k-points) and 13 s (75 k-points) on 16 vCPUs (AMD EPYC).", "r²SCAN single point with band energies, 2 runs (68 atoms, 24 k-points): 10 s (bands at 22 k-points) and 12 s (bands at 51 k-points) on 16 vCPUs (AMD EPYC).", "r²SCAN+SOC single point with band energies (68 atoms, 24 k-points, with a search for the band edges over many further k-points): 28 s on 16 vCPUs (AMD EPYC).", "Together these used 19 vCPU-minutes."]}}